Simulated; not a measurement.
{"formula": "EuAuSb", "space_group": "P6_3/mmc", "property": "a calculation that gave no result", "of": "relaxed structure and ground state", "method": {"name": "rVV10", "program": "VASP 6.6.1", "in_general": "The crystal is relaxed with density functional theory in VASP, a plane-wave PAW code, using rVV10, a nonlocal van der Waals functional, with spin. DFT starts from a learned potential's guess (PET-MAD or PET-OMat) where that lies near the starting structure, and from the starting structure too where the guess goes far. A few collinear magnetic orders are tried wherever a moment survives, and the relaxation keeps the starting symmetry unless such an order lowers it. All this is at 0 K, for perfectly ordered crystals, without zero-point energy, spin–orbit coupling or a Hubbard U. VASP gives the energies, forces and stresses, and our own optimiser moves the atoms and the cell, with the stress corrected for the finite cutoff."}, "notes": ["Its times may leave out other runs that it had begun."], "structure": {"relaxed_in": null, "starting_structure": "a measured one from the Crystallography Open Database", "before_relaxation": {"space_group": "P6_3/mmc", "cell": {"a": 4.669, "c": 8.486}, "sites": [["Eu", "2a", 0, 0, 0], ["Au", "2c", "1/3", "2/3", 0.25], ["Sb", "2d", "1/3", "2/3", 0.75]]}}, "notes_on_the_results": {"notes": ["The electrons did not reach self-consistency."]}, "run_times": {"this_calculation": ["VASP, rVV10 single point, 12 runs (spin-polarised): from 87 s (6 atoms, 48 k-points, light settings) to 60 min (12 atoms, 300 k-points) on 16 vCPUs, summing to 2.4 h.", "The learned potential PET-OMat, finite-difference Hessian to precondition DFT's relaxation, 2 runs: 10 s (12 atoms) and 11 s (6 atoms) on 4 vCPUs (AMD EPYC).", "VASP, rVV10 relaxation, 2 runs (spin-polarised): 9.3 min (6 atoms, 196 k-points, 4 steps) and 43 min (12 atoms, 300 k-points, 3 steps) on 16 vCPUs.", "VASP, rVV10 single point with band energies, with its SCF unconverged, 2 runs (6 atoms, 600 k-points, spin-polarised): 35 to 70 min each on 16 vCPUs (AMD EPYC).", "VASP, check of an input that wasn't run, unfinished: 2 s on 16 vCPUs (AMD EPYC).", "Together these used 80 vCPU-hours."]}}